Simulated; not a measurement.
{"formula": "Lu2SiO5", "space_group": "C2/c", "property": "point defect", "of": {"defect": "Zr on Lu's site", "site": ["Lu", "8f", 0.1408, 0.1225, 0.8371]}, "method": {"name": "r²SCAN supercell at one k-point, searched from several starting structures in PBEsol, corrected for its size, and set against HSE06's band edges", "program": "VASP 6.6.1, with our DFT code for the band edges and the permittivity, and pydefect 0.10.1 for the correction"}, "notes": ["Where Zr has a partly filled d or f shell, its levels are less sure, since r²SCAN misplaces such a shell.", "The remaining notes are on the crystal's structure and ground state.", "The gap in r²SCAN is typically 20 to 30% too narrow, by our tests."], "caution": "Some of these results are doubtful; see the notes after them.", "values": {"host_band_gap_eV": 6.25, "stable_charges": [1, 0, -1], "transition_levels": [{"charges": "+1/0", "above_valence_band_eV": 5.29, "below_conduction_band_eV": 0.96}, {"charges": "0/-1", "above_valence_band_eV": 6.11, "below_conduction_band_eV": 0.14}], "formation_energy_with_fermi_level_at_valence_band_top_eV": {"+1": -3.88, "0": 1.41, "-1": 7.52}, "formation_energy_with_fermi_level_in_mid_gap_eV": -0.75, "growth_for_these_energies": {"favours_the_defect": "most", "chemical_potentials_from_elements_at_0_K_eV": {"Zr": -1.91, "Lu": -2.8}, "in_equilibrium_with": ["solid ZrO₂ from the Materials Project", "solid ZrSi from the Materials Project", "solid Lu₂Si₂O₇ from the Materials Project"]}, "unpaired_electrons": {"+1": 0, "0": 1, "-1": 2}, "capture_of_a_carrier": {"charge_before": 0, "captures": "hole", "zero_phonon_line_eV": 5.29, "relaxation_energy_eV": 1.24, "mean_phonon_energy_meV": 68, "huang_rhys_factor": 18.2, "classical_barrier_to_nonradiative_capture_eV": 3.3, "emission_peak_if_radiative_eV": 4.05, "emission_width_at_300_K_eV": 0.74}}, "structure": {"cell": {"a": 14.256, "b": 6.641, "c": 10.225, "beta": 122.16}, "sites": [["Lu", "8f", 0.0371, 0.2438, 0.4675], ["Lu", "8f", 0.1408, 0.1225, 0.8371], ["Si", "8f", 0.1823, 0.4076, 0.3067], ["O", "8f", 0.0177, 0.0969, 0.8976], ["O", "8f", 0.0889, 0.4918, 0.1367], ["O", "8f", 0.1203, 0.2108, 0.325], ["O", "8f", 0.2018, 0.1502, 0.6769], ["O", "8f", 0.202, 0.4281, 0.9367]], "relaxed_in": "r²SCAN", "starting_structure": "a measured one from the Crystallography Open Database"}, "ground_state": {"method": "r²SCAN", "program": "our DFT code", "energy_above_hull_meV_per_atom": 0, "magnetic_order": "none"}, "notes_on_the_results": {"notes": ["Charges from +1 to −1 were calculated, in a supercell of 96 atoms whose images lie 10.2 Å apart. There, at one mean-value k-point, away from Γ, VASP relaxed 13 defect structures with PBEsol, and then, with r²SCAN, the best at each charge that the defect held. A relaxation stops, often at its first step in the second functional, once it is predicted to gain under 4 meV more in the first or 8 meV in the second, and that gain is counted. One that runs out of steps may have up to 50 meV left. The size correction (after Kumagai and Oba) uses a static permittivity of 9.4 to 12.2 by axis. Of two sites it is on the one that is lowest at a charge of +1, by 0.18 eV in PBEsol. Its other charges were started only there, and on another site its levels may differ.", "Aligned by the mean electrostatic potential, HSE06's valence-band top lies 0.91 eV below r²SCAN's, and its conduction-band bottom 0.32 eV above r²SCAN's, whose gap is 5.02 eV with the supercell's settings. Unless it is said below, a deep level stays put while those edges move, so its depth changes by that edge's shift.", "At a charge of +1, it has 6 O at 2.03 to 2.16 Å, where Lu had 6 O at 2.16 to 2.26 Å. At a charge of 0, with one unpaired electron and 83% of the atoms' spin on one Zr, it has 6 O at 2.15 to 2.28 Å, where Lu had 6 O at 2.16 to 2.26 Å. At a charge of −1, with two unpaired electrons and 70% of the atoms' spin on one Zr, it has 6 O at 2.15 to 2.33 Å, where Lu had 6 O at 2.16 to 2.26 Å.", "At a charge of 0 the defect can capture a hole from the valence-band top, which frees 5.29 eV. The atoms then move, by 2.6 amu^½ Å in mass-weighted distance, and give 1.24 eV to phonons, so the emission peaks at 4.05 eV. Of that relaxation, 0.38 eV is the correction for the cell's size, mostly for the ions' polarisation beyond it. The motion and its forces are only those within the cell. By the forces that set off that motion, the phonons' mean energy is 68 meV, and so the Huang–Rhys factor is 18. That makes the band 0.68 eV wide at half its height in the cold, and 0.74 eV at 300 K. The two states' parabolas cross 3.3 eV up, which is the classical barrier to capture without light. Any error in HSE06's gap passes into these energies. Stiff modes rule the phonons' mean energy, so the Huang–Rhys factor is a lower bound. This isn't the light of a transition within Zr's own d or f shells, which wasn't calculated. In our tests in GaN, this method's emission peaks were 0.15 to 0.9 eV too low.", "O₂ is taken as no richer than at 1000 K and 1 bar, and all else is at 0 K. With the Fermi level less than 3.88 eV above the valence-band top its energy is below zero, so it would form until it had pushed the Fermi level back.", "The level (0/−1) lies inside r²SCAN's own conduction band, and would leave the gap if it moved with that edge to HSE06's. Each charge's spin was chosen at a k-point that splits degenerate levels, and in PBEsol unless another came close there, so a higher one may be the true one. Only the nearest neighbours are listed, so longer bonds may be left out. HSE06 often makes so wide a gap too narrow, by a few tenths of an eV or, in the widest, by over 2 eV, so levels may lie further from one edge or both than is given, and one just inside the true gap may be missed. The edges' error also passes into the formation energies of charged states, and of those with a shallow or localised carrier.", "The remaining notes are on the crystal's structure and ground state.", "An estimate puts this formula's other structure higher. It rests on a stored DFT result in our DFT code's r²SCAN."], "on_the_method": {"known_error": "Twenty donors' levels were 0.15 eV from measured ones on average, but the seven deeper than 0.1 eV were 0.4 off and the worst 1.4; formation energies were 0.5 eV off for Schottky and Frenkel pairs, nearly all in halides, and a like calculation of neutral oxygen vacancies was 0.8 eV off."}}, "run_times": {"this_property": ["Our DFT code, r²SCAN single point (32 atoms, 30 k-points): 24 s on 4 vCPUs (AMD EPYC).", "Our DFT code, HSE06 single point (32 atoms, 16 k-points): 1.9 min on 16 vCPUs (AMD EPYC).", "Our DFT code, r²SCAN single point with band energies (32 atoms, 60 k-points, bands at 4 k-points): 16 s on 16 vCPUs (AMD EPYC).", "Our DFT code, r²SCAN DFPT Γ-point phonons, permittivity and Born charges with their ground state (32 atoms, 30 k-points, further k-points of its own for the field's response): 1.9 min on 16 vCPUs (AMD EPYC).", "pydefect, finite-size charge corrections, 14 runs: 2 to 3 s each on 4 vCPUs, summing to 38 s.", "Its runs, timed or not, include those on the perfect crystal, and any on an element, but not those behind its hull of competing phases."]}}